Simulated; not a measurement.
{"formula": "Fe3Pd4Cu", "space_group": "P4/mmm", "property": "magnetic ground state among collinear orders", "method": {"name": "r²SCAN", "program": "dft", "known_error": "On metals of V to Ni other than oxides and halides in our tests, it told rightly whether a magnet has a net moment or is an antiferromagnet in 82 of 96, made strong magnets' net moments 14% too large on average, and gave moments to 13 of 22 that have no magnetic order. Its competing phases and elements may have used any of our builds. Put on one zero, their energies agreed within 0.13 meV per atom in nine of ten, but about one magnetic run in fifty ended in another state."}, "notes": ["The moments are spins alone, and a site's is that within a sphere whose radius is about 0.4 of its atom's shortest bond.", "A label such as Fe1 counts that element's sites, in the structure's order.", "Moments that are too large can reverse the polarisation's sign, as they do in iron.", "r²SCAN puts the magnetic metals Cr, Fe and Co too low in energy beside many of their compounds, so one that has been made can seem unstable, most of all where that element is among its competing phases.", "In our tests r²SCAN made most magnetic metals' net moments too large, a few by over half. A weak moment can be several times too large, and even a large one may not be real."], "caution": "Some of these results are doubtful; see the notes after them.", "values": {"magnetic_order": "ferromagnetic", "kind_of_order_is_decided_in_this_method": true, "net_moment_μB_per_formula_unit": 10.77, "magnetisation_T": 1.15, "site_moments_μB": {"Fe1": 3.28, "Fe2": 3.31, "Pd1": 0.38, "Pd2": 0.26}, "spin_polarisation_at_fermi_level_percent": -58, "list_of_orders": [{"order": "parallel spins", "energy_meV_per_magnetic_atom": 0}, {"order": "spins opposed in none of the Fe1–Fe1 pairs at 2.73 Å, none of the Fe1–Fe2 pairs at 3.70 Å and all of the Fe2–Fe2 pairs at 7.19 Å", "energy_meV_per_magnetic_atom": 7.8}, {"order": "spins opposed in none of the Fe1–Fe1 pairs at 2.73 Å, all of the Fe1–Fe2 pairs at 3.70 Å and none of the Fe2–Fe2 pairs at 7.19 Å", "energy_meV_per_magnetic_atom": 55}, {"order": "spins opposed in all of the Fe1–Fe1 pairs at 2.73 Å, all of the Fe1–Fe2 pairs at 3.70 Å and none of the Fe2–Fe2 pairs at 7.19 Å", "energy_meV_per_magnetic_atom": 143}]}, "structure": {"cell": {"a": 2.73, "c": 14.589}, "sites": [["Fe", "1a", 0, 0, 0], ["Fe", "2g", 0, 0, 0.2535], ["Pd", "2h", 0.5, 0.5, 0.1265], ["Pd", "2h", 0.5, 0.5, 0.3772], ["Cu", "1b", 0, 0, 0.5]], "relaxed_in": "r²SCAN", "starting_structure": "a calculated one, made by putting other elements into a structure from the Materials Project or the Crystallography Open Database and relaxing it with the learned potential PET-OMat"}, "ground_state": {"method": "r²SCAN", "program": "dft", "energy_above_hull_meV_per_atom": 22}, "notes_on_the_results": {"notes": ["By their coarse meshes of k-points, the list's energies can be several meV off.", "The polarisation is averaged over about 0.1 eV, and is negative since it favours the minority spin.", "This is the lowest state found from 15 collinear starts. The list's distances and energies, per Fe, are from rougher runs with fewer k-points, on the structure relaxed from parallel spins. With the full k-points, and relaxed only where that promised a gain, the best other state lies 4.6 meV per Fe higher. The list leaves out further states, from +62 up."]}}